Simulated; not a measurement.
{"formula": "Cu3(SeO3)2Cl2", "space_group": "C2/m", "property": "orbital make-up of the electronic states", "method": {"name": "r²SCAN+U+rVV10 (U = 3 eV on Cu), with Löwdin's projections of the states", "program": "our DFT code", "known_error": "In our tests on eleven compounds of Cr to Ni, VASP's U, which acts on other orbitals than our DFT code's, gave the d states 1 to 9 points more of the valence edge, in one made the lowest empty state another band's, and moved the d states' centre up by up to 0.4 eV and the anion's p down by up to 0.6 in the five where those were compared, while another choice of orbitals often changes a share by 10 to 60% of itself."}, "notes": ["Our DFT code projects the states on free atoms' orbitals, made orthogonal by Löwdin's method, and our own script averages over energy, so counts and shares are approximate.", "A shell's centre is the mean energy of the middle 80% of its filled states, over all its element's atoms, and its marks are the means around their 10% and 90% points. Its count includes its share of the bonds, so a formally empty shell has one too.", "What a shell has below the lowest energy that is counted, as in the 2s bands of N, O and F, is left out, so its count can be short.", "Energies are from the valence-band top, and states are counted down to −12 eV. A shell may have gaps between its marks, so its centre is a mean and needn't be a level. Weight in a distant band can pull a mark far out, and the centre too.", "The U lowers the filled states of the shell that it acts on and raises the empty ones, so these figures depend on its size.", "The shares of the highest filled and the lowest empty state are means over any states that are degenerate with them. Those within 0.3 eV can differ, since a flatter band nearby can outweigh that state.", "The rest of the states lies in shells that aren't named, such as most elements' outer s, or in no orbital, as between the atoms. Most metals' empty p shells aren't projected on, so their neighbours' counts and shares take in part of that weight.", "These states are calculated without spin–orbit coupling, which would split Se 4p.", "The remaining notes are on the crystal's structure and ground state.", "In our tests on ten oxides and oxychlorides of divalent Cu, the gap in r²SCAN with a U missed measured ones by 0.4 eV on average, and was from 1.0 too narrow to 0.4 too wide.", "r²SCAN+U+rVV10 can choose the wrong magnetic order, or give one to a crystal that really has none."], "caution": "The crystal's structure or ground state is in some doubt; see the notes after the results.", "values": {"filled_shells": {"Cu 3d": {"electrons_per_atom": 9.2, "centre_eV": -3.3, "lower_mark_eV": -5.4, "upper_mark_eV": -1.3}, "Se 4p": {"electrons_per_atom": 2.1, "centre_eV": -5.13, "lower_mark_eV": -7.1, "upper_mark_eV": -1.7}, "Cl 3p": {"electrons_per_atom": 5.6, "centre_eV": -1.33, "lower_mark_eV": -3.5, "upper_mark_eV": -0.3}, "O 2p": {"electrons_per_atom": 4.9, "centre_eV": -3.41, "lower_mark_eV": -7.0, "upper_mark_eV": -0.8}}, "shares_within_0.3_eV_of_the_valence_band_top_percent": {"Cl 3p": 50, "O 2p": 28, "Cu 3d": 17, "Se 4p": 2, "the rest": 3}, "shares_within_0.3_eV_of_the_conduction_band_bottom_percent": {"Cu 3d": 68, "O 2p": 13, "Cl 3p": 9, "Se 4p": 3, "the rest": 7}, "shares_of_the_highest_filled_state_percent": {"O 2p": 46, "Cl 3p": 30, "Cu 3d": 16, "Se 4p": 3, "the rest": 5}, "shares_of_the_lowest_empty_state_percent": {"Cu 3d": 71, "Cl 3p": 10, "O 2p": 7, "Se 4p": 4, "the rest": 8}}, "structure": {"cell": {"a": 8.951, "b": 6.189, "c": 7.529, "beta": 111.29}, "sites": [["Cu", "2a", 0, 0, 0], ["Cu", "4i", 0.4226, 0, 0.1712], ["Se", "4i", 0.1575, 0, 0.734], ["Cl", "4i", 0.2889, 0, 0.3711], ["O", "4i", 0.3527, 0, 0.8667], ["O", "8j", 0.0812, 0.1912, 0.8506]], "relaxed_in": "r²SCAN+U+rVV10 (U = 3 eV on Cu)", "starting_structure": "a measured one from the Crystallography Open Database"}, "ground_state": {"method": "r²SCAN+U+rVV10", "program": "our DFT code", "energy_above_hull_meV_per_atom": 6, "magnetic_order": "antiferromagnetic"}, "notes_on_the_results": {"notes": ["The remaining notes are on the crystal's structure and ground state.", "The electrons with a U may settle in several states, and this is the lowest that a search found in this cell."]}, "run_times": {"this_property": ["Our DFT code, r²SCAN+U+rVV10 single point with density of states (26 atoms, 48 k-points, 504-point k-mesh for the density of states, spin-polarised): 2.2 min on 16 vCPUs (AMD EPYC)."]}}